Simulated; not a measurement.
{"formula": "Cs2CdZnP2", "space_group": "Ibam", "property": "spin–orbit splittings at the band edges", "method": {"name": "r²SCAN with spin–orbit coupling", "program": "dft", "known_error": "In our tests on 11 semiconductors with no atom heavier than tellurium, r²SCAN's split-off energies were typically 5% under the measured ones (in Carrier and Wei, arXiv:cond-mat/0403409), while its gaps are usually too narrow, and its spin splittings have had only one test against measurement (Sakano et al., arXiv:1205.3005)."}, "notes": ["The bands, and so the gap, were made self-consistent with spin–orbit coupling, with no atom moved.", "The crystal has an inversion, which with time reversal keeps every level twofold, so no band's spins are split.", "Coordinates of k are in the reciprocal axes of the conventional cell."], "caution": "The crystal's structure or ground state is in some doubt; see the notes after the results.", "structure": {"cell": {"a": 6.212, "b": 17.094, "c": 6.189}, "sites": [["Cs", "8j", 0.2424, 0.1761, 0], ["Cd", "4a", 0, 0, 0.25], ["Zn", "4b", 0.5, 0, 0.25], ["P", "8j", 0.2275, 0.4167, 0]], "relaxed_in": "r²SCAN+rVV10", "starting_structure": "a calculated one from the Alexandria database"}, "values": {"r²SCAN_gap_without_the_coupling_eV": 0.51, "r²SCAN_gap_with_the_coupling_eV": 0.5, "valence_top_at": "zone-boundary point k = (0, 1, 0)", "conduction_bottom_at": "Γ", "valence_spin_splitting_meV": 0, "valence_spin_splitting_coefficient_α_eV_Å": 0, "conduction_spin_splitting_meV": 0, "conduction_spin_splitting_coefficient_α_eV_Å": 0}, "ground_state": {"method": "r²SCAN+rVV10", "program": "dft", "energy_above_hull_meV_per_atom": 23, "magnetic_order": "none"}, "notes_on_the_results": {"notes": ["Without the coupling, neither edge is a threefold level that lies clear of the other bands, so no split-off energy is given.", "The remaining notes are on the crystal's structure and ground state.", "In r²SCAN+rVV10, a gap as narrow as this crystal's is often half the real one, or less."]}, "run_times": {"this_property": ["r²SCAN single point, 2 runs (12 atoms): 11 s (32 k-points) and 20 s (120 k-points) on 4 vCPUs (Intel Xeon).", "r²SCAN single point with band energies (12 atoms, 64 k-points, bands at 93 k-points): 14 s on 16 vCPUs (Intel Xeon).", "r²SCAN single point with band energies (12 atoms, 64 k-points, bands at 8 k-points): 13 s on 4 vCPUs (Intel Xeon).", "r²SCAN+SOC single point with band energies (12 atoms, 72 k-points, with a search for the band edges over many further k-points): 19 s on 16 vCPUs (Intel Xeon).", "Together these used 12 vCPU-minutes."]}}